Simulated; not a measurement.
{"formula": "Mg2HgSe3", "space_group": "Cc", "property": "point defect", "of": {"defect": "Li on Mg's site", "site": ["Mg", "4a", 0.0043, 0.2491, 0.5003]}, "method": {"name": "HSE06 supercell at one k-point, with the atoms held where r²SCAN+rVV10 left them after a search in PBEsol, and corrected for its size", "program": "VASP 6.6.1, with our DFT code for the band gap and the permittivities, and pydefect 0.10.1 for the correction", "known_error": "Only two deep acceptors' levels were checked, which were 0.06 and 0.13 eV deeper than measured; it binds localised holes less deeply than our study in r²SCAN, by up to 2 eV in the widest gaps."}, "notes": ["Charges from +1 to −1 were calculated, in a supercell of 48 atoms whose images lie 11.2 Å apart. There, at one mean-value k-point, away from Γ, VASP relaxed eleven defect structures with PBEsol, and then, with r²SCAN+rVV10, the best at each charge that the defect held. A relaxation stops, often at its first step in the second functional, once it is predicted to gain under 4 meV more in the first or 8 meV in the second, and that gain is counted. One that runs out of steps may have up to 50 meV left. The size correction (after Kumagai and Oba) uses a static permittivity of 9.6 to 10.8 by axis. Of two sites it is on the one that is lowest at a charge of −1, by 0.01 eV in PBEsol. Its other charges were started only there, and on another site its levels may differ.", "This Li has no valence electron left to give once the defect's charge is −1, so at +1 the further holes are on the host's atoms. Only the nearest neighbours are listed, so longer bonds may be left out.", "The remaining notes are on the crystal's structure and ground state.", "The gap in r²SCAN+rVV10 is typically 20 to 30% too narrow, by our tests."], "caution": "Some of these results are doubtful; see the notes after them.", "values": {"host_band_gap_eV": 2.2, "stable_charges": null, "transition_levels": [{"charges": "+1/-1", "above_valence_band_eV": null, "below_conduction_band_eV": null}]}, "structure": {"cell": {"a": 7.337, "b": 12.709, "c": 7.361, "beta": 109.6}, "sites": [["Mg", "4a", 0, 0.0821, 0], ["Mg", "4a", 0.0043, 0.2491, 0.5003], ["Hg", "4a", 0.0036, 0.4137, -0.0001], ["Se", "4a", 0.3707, 0.0876, 0.116], ["Se", "4a", 0.3745, 0.2571, 0.6309], ["Se", "4a", 0.3896, 0.4161, 0.1309]], "relaxed_in": "r²SCAN+rVV10", "starting_structure": "a calculated one from the Alexandria database"}, "ground_state": {"method": "r²SCAN+rVV10", "program": "our DFT code", "energy_above_hull_meV_per_atom": 33, "magnetic_order": "none"}, "notes_on_the_results": {"notes": ["VASP then ran HSE06 on three of the defect's structures and on the perfect cell, with the atoms held. Those are the states that were stable in r²SCAN or might become so, and the hybrid hasn't tested any other charge. The valence-band top is the perfect cell's highest level, moved by r²SCAN's step from its k-point to the true top, and the gap of 2.2 eV is HSE06's by our DFT code. These values leave out spin–orbit coupling, which narrows the ground state's gap by 0.10 eV.", "As the Fermi level rises through the gap, the defect's charge seems to go from +1 to −1. (+1/−1) isn't settled: at a charge of 0, the study in r²SCAN, with self-interaction taken out, traps its hole, and the hybrid binds it less than that study does, and by under 0.6 eV if at all, on a structure from that study. Whatever that state's energy, the charges +1 and −1 cross 0.44 eV above the valence-band top and 1.76 eV below the conduction-band bottom, so the acceptor level is at least that deep. The charge of +1 may not be stable at all, since the state at a charge of 0 may lie lower.", "Counting from the valence-band top, the study from r²SCAN+rVV10's energies, in the same gap, has (+1/0) unsettled at 0.12 eV; (0/−1) at 0.50 eV. That study's energy at a charge of 0 isn't plain r²SCAN's, whose self-interaction tends to spread a carrier. The trapped hole's energy is taken from its orbital, as calculated in the same structure without that carrier.", "At a charge of −1, it has 4 Se at 2.50 Å, where Mg had 4 Se at 2.56 Å. At a charge of +1, it has 4 Se at 2.40 to 2.56 Å, where Mg had 4 Se at 2.56 Å, and lies 0.5 Å off the site, and one Se atom has moved 1.0 Å off its site, and two Se have formed a bond of 2.42 Å.", "With self-interaction taken out, the study in r²SCAN traps a hole 0.50 eV from the valence-band top, at a charge of 0. Methods can differ by half an eV or more on such a carrier, even on one structure.", "These further numbers aren't settled. A state at a charge of 0 isn't counted, since a carrier is bound less than in r²SCAN with its self-interaction taken out. If it is counted, then by HSE06's own states, at +1, 0 and −1, the metastable (0/−1) lies 0.25 eV above the valence-band top."]}, "run_times": {"this_property": ["Our DFT code, r²SCAN single point, 2 runs (12 atoms): 9 s (3×3×3 k-mesh) and 46 s (5×5×5 k-mesh) on 4 vCPUs.", "Our DFT code, r²SCAN single point with band energies, 2 runs (12 atoms, 3×3×3 k-mesh): 12 s (bands at 13 k-points) and 52 s (bands at 78 k-points) on 4 vCPUs.", "Our DFT code, HSE06 single point with band energies (12 atoms, 3×3×3 k-mesh, bands at 2 k-points): 83 s on 16 vCPUs (AMD EPYC).", "Our DFT code, r²SCAN single point with band energies (12 atoms, 4×4×4 k-mesh, bands at 4 k-points): 14 s on 4 vCPUs (AMD EPYC 9R45).", "Our DFT code, r²SCAN DFPT Γ-point phonons, permittivity and Born charges with their ground state (12 atoms, 60 k-points, further k-points of its own for the field's response): 4.9 min on 4 vCPUs (AMD EPYC 9R45).", "pydefect, finite-size charge corrections, 19 runs: 1 to 3 s each on 4 vCPUs, summing to 39 s.", "Its runs, timed or not, include those on the perfect crystal, and the semilocal search for the defect's structures."]}}